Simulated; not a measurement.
{"material": "HfSn on CdSe(0001)", "family": "metallic compounds on III–V and II–VI semiconductors", "design": {"semiconductor": "CdSe", "face": "(0001)", "contact": "HfSn"}, "name": "HfSn on CdSe(0001)", "semiconductor": "CdSe", "semiconductor_face": "(0001)", "contact": "HfSn", "contact_structure": "relaxed from COD 2310242", "contact_space_group": "P2_13", "spin": "none, so any magnetic order is left out", "terminating_element": null, "segregated_element": null, "method": "Periodic cells of alternating semiconductor and contact, each with two interfaces and its own orientation of the contact, which takes the strain. The learned potential PET-MAD chose each cell's endings and arrangement. Our DFT code then relaxed all but the semiconductor's middle in r²SCAN (PAW, 480 eV). A barrier joins r²SCAN's Fermi level to the bulk's HSE06 band edges through the electrostatic potential in that middle, with spin–orbit coupling in the valence edge. It is the named face's, and the interface energy is the mean of that face's and the opposite one's. The interface energy is against the bulk semiconductor and the strained contact, whose strain energy is the learned potential's, at the chemical potentials given, which are in the middle of any range that is left free, and against the pure element for any added atoms. That with no reservoir has each cell at the potentials that favour it least, of those that the two crystals allow. A relaxation has settled once its forces are under 0.12 eV/Å and the next step promises under 0.03 eV, or once they are under 0.35 eV/Å and two steps have gained under 0.03 eV.", "check_against_measurements": {"summary": "This method failed its comparison with measurements on such contacts. Against 47 published barriers of cleanly laid contacts on III–V crystals, nearly all pure metals and two on an antimony-covered face, it was 0.30 eV off (root mean square), and 0.19 eV too low on average. The difference between two contacts on one crystal was 0.22 eV off, which is worse than the 0.17 eV of predicting none, though the difference between two semiconductors under one metal did beat that. These compounds, the ordered alloys and interface energies are unchecked. So these values are this method's, and aren't known to be a real contact's.", "properties": {}}, "notes": ["on this polar face the barrier is rough, as the potential's slope in the semiconductor's middle is followed in a straight line to the face", "every interface is clean and at 0 K; the search lets the outer 3 to 4 Å of each crystal mix, which for a reactive metal can take up most or all of the contact, as that may be only 11 Å thick", "the search is short and can miss the lowest arrangement, and the barriers have no image lowering or band bending", "the k-mesh is shifted to leave out the zone's centre, so states at a band's very edge aren't sampled; a negative barrier means that the Fermi level lies in the band, and its size is rough", "VASP supplied the band edges' small steps from the k-mesh to the true extrema, and the spin–orbit shift", "the search could add or remove outer atoms, so the element that meets the contact needn't be the one that usually ends this face", "the comparison with measurements above has no II–VI crystal; in a separate one, electron barriers on ZnS, ZnTe and CdTe were nearly 0.4 eV too low"], "caution": "Some of these results are doubtful; see the notes after them.", "electron_barrier_eV": -0.4, "hole_barrier_eV": 1.82, "hse06_band_gap_eV": 1.41, "interface_energy_J_per_m2": -0.38, "interface_energy_with_no_reservoir_J_per_m2": 0.48, "values_are": "means over the cells", "cells_without_a_result": 0, "barrier_standard_error_eV": 0.14, "barrier_standard_error_is": "from the 0.14 eV by which such a contact's cells usually scatter", "chemical_potentials_against_the_elements_eV": {"Cd": -0.76, "Se": -0.76, "Hf": -0.36, "Sn": -0.36}, "cells": [{"contact_face": "(111)", "contact_strains_percent": [-5.7, -5.7], "area_angstrom2": 49.1, "formula": "Cd21Hf20Se26Sn16", "electron_barrier_eV": -0.4, "hole_barrier_eV": 1.82, "interface_energy_J_per_m2": -0.38, "rough_electron_barrier_at_the_opposite_face_eV": -0.25, "k_mesh": [4, 4, 1], "largest_force_eV_per_angstrom": 0.119, "relaxation_settled": true, "thickest_mixed_layer_angstrom": 0.1, "contact_atoms": 36, "contact_atoms_over_3.6_angstrom_from_the_semiconductors": 25, "structure_from_the_learned_potential": {"lattice_angstrom": [[0.0, 7.528, 0.0], [-6.519, -3.764, 0.0], [0.164, 0.023, 43.199]], "species": ["Sn", "Hf", "Sn", "Sn", "Sn", "Hf", "Hf", "Hf", "Se", "Hf", "Se", "Se", "Se", "Cd", "Cd", "Cd", "Se", "Se", "Se", "Cd", "Cd", "Cd", "Se", "Se", "Se", "Cd", "Cd", "Cd", "Se", "Se", "Se", "Cd", "Cd", "Cd", "Se", "Se", "Se", "Cd", "Cd", "Cd", "Se", "Se", "Se", "Cd", "Cd", "Cd", "Se", "Se", "Se", "Cd", "Cd", "Cd", "Se", "Se", "Se", "Se", "Hf", "Hf", "Hf", "Sn", "Hf", "Sn", "Sn", "Sn", "Hf", "Hf", "Hf", "Sn", "Hf", "Sn", "Sn", "Sn", "Hf", "Hf", "Hf", "Sn", "Hf", "Sn", "Sn", "Sn", "Hf", "Hf", "Hf"], "cartesian_positions_angstrom": [[-4.146, 4.704, -18.233], [-6.234, 0.87, -18.04], [-1.853, 2.852, -17.052], [-3.554, 0.078, -17.051], [-0.602, -0.285, -16.966], [-5.762, -1.583, -15.998], [-4.532, 2.583, -15.91], [-1.103, 4.975, -15.06], [-3.721, 4.86, -14.702], [-1.922, 0.986, -14.59], [-0.366, 2.892, -13.592], [-4.167, 1.575, -13.38], [-1.324, 6.602, -12.885], [-4.186, -0.911, -11.91], [-3.3, 3.749, -11.871], [-6.006, -3.191, -11.554], [-2.124, 3.728, -9.476], [-4.328, 0.046, -9.403], [-0.043, -0.009, -9.072], [-6.455, -1.202, -8.388], [-2.281, 6.193, -8.406], [-4.268, 2.548, -8.389], [-6.519, -1.255, -5.757], [-2.173, 6.273, -5.757], [-4.346, 2.509, -5.757], [-4.346, 0.0, -4.877], [0.0, 0.0, -4.877], [-2.173, 3.764, -4.877], [-4.346, 0.0, -2.212], [0.0, 0.0, -2.212], [-2.173, 3.764, -2.212], [-6.519, -1.255, -1.332], [-2.173, 6.273, -1.332], [-4.346, 2.509, -1.332], [-6.519, -1.255, 1.332], [-2.173, 6.273, 1.332], [-4.346, 2.509, 1.332], [-4.346, 0.0, 2.212], [0.0, 0.0, 2.212], [-2.173, 3.764, 2.212], [-4.346, 0.0, 4.877], [0.0, 0.0, 4.877], [-2.173, 3.764, 4.877], [-6.519, -1.255, 5.757], [-2.173, 6.273, 5.757], [-4.346, 2.509, 5.757], [-6.502, -1.25, 8.438], [-2.137, 6.234, 8.395], [-4.421, 2.526, 8.505], [-4.288, -0.008, 9.195], [-0.091, 0.046, 9.367], [-2.182, 3.734, 9.215], [-3.981, -0.874, 11.781], [-1.056, 0.588, 11.959], [-2.207, 3.651, 11.911], [-5.978, 1.526, 12.361], [-6.346, -1.081, 13.04], [-3.391, 1.535, 13.024], [-1.898, 5.925, 13.311], [-4.474, 4.304, 14.43], [-6.066, 1.174, 15.051], [-1.603, 2.757, 15.332], [-3.505, 0.098, 15.495], [-0.508, -0.143, 15.894], [-2.394, 5.271, 16.682], [-4.133, 2.766, 16.88], [-5.526, -1.616, 16.798], [-6.267, 1.037, 17.99], [-1.831, 1.036, 18.195], [-3.693, -0.996, 19.101], [-5.709, 4.068, 19.137], [-2.576, 3.613, 19.222], [-4.509, 1.69, 20.28], [-6.353, -0.845, 20.27], [-1.151, 5.854, 20.387], [-1.825, 1.044, 21.414], [-4.001, 4.712, 21.684], [-5.858, 2.773, 22.72], [-1.349, 4.029, 22.692], [-4.756, -0.21, 22.633], [-0.182, 1.668, 23.861], [-2.037, -0.849, 23.692], [-3.301, 2.023, 23.829]]}, "structure_relaxed_in_r2scan": {"lattice_angstrom": [[0.0, 7.528, 0.0], [-6.519, -3.764, 0.0], [0.159, 0.014, 43.21]], "species": ["Sn", "Hf", "Sn", "Sn", "Sn", "Hf", "Hf", "Hf", "Se", "Hf", "Se", "Se", "Se", "Cd", "Cd", "Cd", "Se", "Se", "Se", "Cd", "Cd", "Cd", "Se", "Se", "Se", "Cd", "Cd", "Cd", "Se", "Se", "Se", "Cd", "Cd", "Cd", "Se", "Se", "Se", "Cd", "Cd", "Cd", "Se", "Se", "Se", "Cd", "Cd", "Cd", "Se", "Se", "Se", "Cd", "Cd", "Cd", "Se", "Se", "Se", "Se", "Hf", "Hf", "Hf", "Sn", "Hf", "Sn", "Sn", "Sn", "Hf", "Hf", "Hf", "Sn", "Hf", "Sn", "Sn", "Sn", "Hf", "Hf", "Hf", "Sn", "Hf", "Sn", "Sn", "Sn", "Hf", "Hf", "Hf"], "cartesian_positions_angstrom": [[-4.222, 4.68, -18.306], [-6.24, 0.874, -18.024], [-1.842, 2.918, -17.009], [-3.559, 0.074, -17.068], [-0.617, -0.307, -16.91], [-5.702, -1.557, -16.02], [-4.512, 2.577, -15.903], [-1.037, 4.948, -15.03], [-3.691, 4.858, -14.723], [-1.925, 0.956, -14.58], [-0.373, 2.813, -13.554], [-4.181, 1.584, -13.363], [-1.395, 6.569, -12.813], [-4.157, -0.898, -11.96], [-3.274, 3.772, -11.938], [-6.004, -3.182, -11.632], [-2.146, 3.745, -9.451], [-4.342, 0.041, -9.381], [-0.032, 0.001, -9.092], [-6.481, -1.2, -8.414], [-2.264, 6.22, -8.437], [-4.281, 2.538, -8.416], [-6.519, -1.255, -5.757], [-2.173, 6.273, -5.757], [-4.346, 2.509, -5.757], [-4.346, 0.0, -4.877], [0.0, 0.0, -4.877], [-2.173, 3.764, -4.877], [-4.346, 0.0, -2.212], [0.0, 0.0, -2.212], [-2.173, 3.764, -2.212], [-6.519, -1.255, -1.332], [-2.173, 6.273, -1.332], [-4.346, 2.509, -1.332], [-6.519, -1.255, 1.332], [-2.173, 6.273, 1.332], [-4.346, 2.509, 1.332], [-4.346, 0.0, 2.212], [0.0, 0.0, 2.212], [-2.173, 3.764, 2.212], [-4.346, 0.0, 4.877], [0.0, 0.0, 4.877], [-2.173, 3.764, 4.877], [-6.519, -1.255, 5.757], [-2.173, 6.273, 5.757], [-4.346, 2.509, 5.757], [-6.505, -1.236, 8.408], [-2.15, 6.25, 8.377], [-4.444, 2.546, 8.474], [-4.299, 0.019, 9.23], [-0.105, 0.062, 9.407], [-2.19, 3.744, 9.223], [-4.01, -0.874, 11.754], [-1.028, 0.615, 11.934], [-2.211, 3.675, 11.886], [-5.974, 1.571, 12.361], [-6.393, -0.977, 13.006], [-3.39, 1.503, 13.001], [-1.877, 5.953, 13.322], [-4.382, 4.28, 14.449], [-6.058, 1.16, 15.056], [-1.645, 2.771, 15.3], [-3.479, 0.054, 15.449], [-0.487, -0.131, 15.812], [-2.363, 5.274, 16.743], [-4.194, 2.739, 16.919], [-5.511, -1.626, 16.779], [-6.243, 0.942, 18.01], [-1.835, 1.005, 18.154], [-3.679, -0.991, 19.152], [-5.724, 4.084, 19.168], [-2.583, 3.581, 19.228], [-4.515, 1.681, 20.306], [-6.368, -0.85, 20.304], [-1.113, 5.834, 20.392], [-1.839, 0.986, 21.412], [-4.0, 4.711, 21.672], [-5.824, 2.786, 22.785], [-1.341, 4.051, 22.709], [-4.779, -0.232, 22.691], [-0.22, 1.665, 23.886], [-2.04, -0.86, 23.716], [-3.263, 2.022, 23.864]]}}], "notes_on_the_results": {"notes": ["in cell 1 the two interfaces together are rich in the semiconductor's anions, as the search could choose among a face's endings and add atoms; a real contact with fewer to draw on could have another barrier", "at electron barriers under 0.16 eV the Fermi level is inside r²SCAN's own conduction band, whose electrons may hold the barrier up", "a negative interface energy may mean that the two crystals gain by reacting, or may come from where a free chemical potential was put in its range. The barrier is that of the arrangements found, and another search could give a different one", "the search could add or remove atoms at the chemical potentials given, as if from a reservoir, and the interface energy includes what that gained; had the two crystals been their only source, with pure elements left over, the same cells would give 0.48 J/m², or less if those elements reacted in turn", "the calculated gap is 0.2 to 0.4 eV narrower than the measured one"]}, "run_times": ["structure search with the learned potential PET-MAD (83 atoms): 299 s on 16 vCPUs (Intel Xeon).", "r²SCAN relaxation in our DFT code (83 atoms): 118 s on 16 vCPUs (Intel Xeon).", "r²SCAN single point in our DFT code (83 atoms): 706 s on 16 vCPUs (Intel Xeon)."]}